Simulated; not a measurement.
{"step": "BH2* → BH* + H*", "face": "Rh(100)", "about": "Part of a network of reactions for the thermal atomic layer deposition of Rh on itself. The slab was cut from the crystal at rev-vdW-DF2's lattice (a = 3.811 Å), and is 7.6 Å thick, with its lowest 60% of atoms held. In rev-vdW-DF2 its surface energy is 14% above that of the lowest face that was tried, (111). In rev-vdW-DF2's tests of this slab with Cl, CO and an adatom, a finer k-mesh than the energies' moved an energy of adsorption by up to 0.01 eV (0.6%), a wider cell (where the site was the same) by 0.007 eV (0.4%), and more held layers by 0.02 eV (1.1%), where the percentages are of those energies' mean size.", "method": "Plane-wave PAW DFT in our DFT code. rev-vdW-DF2 made the structures and vibrations, from starts that learned potentials proposed, and r²SCAN+rVV10, optB88-vdW and RPBE are single points on those structures. optB88-vdW is close kin to rev-vdW-DF2, so their agreement shows little, and RPBE has no dispersion, so it binds large fragments too weakly. A star marks what is adsorbed. Each fragment is alone in its cell on a clean face, where a film that grows is crowded and rough. Energies are electronic, with no zero-point energy unless they say so. The slab is Rh80, with its lowest 48 atoms held, in a cell of 1.16 nm² by 22.5 Å, with a dipole correction. Its k-mesh is 2×2 shifted for structures and 3×3 for energies, which are extrapolated from a Gaussian smearing of 0.2 eV. Each energy had a search for lower electronic states. rev-vdW-DF2's also tested for a magnet, and the other methods have spin only where it found one. Wavenumbers are with the slab held still, so by the reduced mass the stretch of a bond to one of its atoms is too low, by up to about half where that atom is much the lighter. Reactants and products are each at their lowest found, and apart, from runs that aren't among those timed here. Atoms count as bonded within 1.22 times the sum of their covalent radii plus 0.1 Å, and hollows of different stacking aren't told apart.", "search": "The learned potential PET-MAD began 18 scans and 40 guesses with the bonds half made, and refined the lowest, which it also tried at 24 other places. Another learned potential climbed from 32 copies of the lowest tops. DFT tried 1 of the lowest paths, and a lower one may exist. Moves between sites and conformers are taken to be faster than the step. One calculator jumped between all these structures, which is the likely cause of any warning on its trajectory's energy.", "known_errors": ["Against 15 barriers of small molecules on Ru, Rh, Ir and NiAl, derived from measurements (three are those of functionals that match molecular beams, one of them RPBE), the mean absolute error was 0.41 eV (46% of the mean size) in rev-vdW-DF2, 0.50 (55%) in r²SCAN+rVV10, 0.35 (39%) in optB88-vdW and 0.16 (18%) in RPBE. On average rev-vdW-DF2 put the 7 from the gas 0.56 eV (77%) too low, the 5 splittings on the surface 0.29 eV (31%) too low and the 3 recombinations 0.28 eV (22%) too high. In rev-vdW-DF2, 29 differences between them of over 0.2 eV (0.87 on average) were 58% off, and 86% had the right sign. So rev-vdW-DF2 missed our pass mark (0.2 eV and 25%, with differences under 50% off and 85% right in sign). RPBE met it. Trends between faces are barely tested. No measured case had a halogen, a precursor or a large ligand, or was on Mo or a silicide.", "A random 162 steps were searched again on PET-MAD alone, about three times as hard and from another seed. In rev-vdW-DF2 its top was over 0.1 eV lower (about 14% of a typical barrier) in 24, and that much higher in 11. Only 10 of the lower ones were converged saddles that lead to the products, and those were at most 0.5 eV lower.", "As a test of the program alone, VASP made r²SCAN+rVV10 single points on the same structures for 1099 steps of smaller fragments without spin. Its barriers differed from our DFT code's by a mean 0.004 eV (0.6% of their mean size), and by at most 0.03."], "outcome": "The top is a saddle that was converged on DFT's forces, with a negative curvature along its mode. DFT relaxations from its two sides gave the structures before and after it. Those could stop at 0.05 eV/Å, so either may be a shelf and no true minimum.", "top_above_the_reactants_eV": {"rev-vdW-DF2": 0.13, "r²SCAN+rVV10": 0.17, "optB88-vdW": 0.09, "RPBE": 0.11, "range": "0.08 eV, 64% of their mean size (0.08 eV without RPBE)"}, "reaction_energy_eV": {"rev-vdW-DF2": -0.21, "r²SCAN+rVV10": -0.21, "optB88-vdW": -0.26, "RPBE": -0.21, "range": "0.05 eV, 22% of their mean size (0.05 eV without RPBE)", "signs": "agree"}, "rates": {"about": "By transition-state theory, at kT/h over the highest in free energy of the top and the two sides, with no tunnelling, diffusion or count of equivalent paths. Where two fragments meet, a constant is per site, and is to be multiplied by both coverages. The adsorbate's atoms vibrate harmonically on a rigid slab, with imaginary modes and those under 50 cm⁻¹ raised to that, which understates the entropy of what is loosely bound.", "°C": [200, 300, 400], "forward": {"rev-vdW-DF2_zero_point_change_to_the_top_eV": 0.0, "rev-vdW-DF2_prefactor_over_the_top_at_300_°C_per_s": "2.0e+13", "log10_rate_constant_per_s": {"rev-vdW-DF2": [11.9, 12.2, 12.4], "r²SCAN+rVV10": [11.4, 11.8, 12.1], "optB88-vdW": [12.3, 12.6, 12.7], "RPBE": [12.1, 12.4, 12.5], "range": [0.9, 0.8, 0.6], "range_without_RPBE": [0.9, 0.8, 0.6]}}, "backward": {"rev-vdW-DF2_zero_point_change_to_the_top_eV": -0.02, "rev-vdW-DF2_prefactor_over_the_top_at_300_°C_per_s": "1.1e+13", "log10_rate_constant_per_s": {"rev-vdW-DF2": [9.6, 10.2, 10.7], "r²SCAN+rVV10": [9.1, 9.8, 10.3], "optB88-vdW": [9.5, 10.2, 10.7], "RPBE": [9.8, 10.4, 10.8], "range": [0.7, 0.6, 0.5], "range_without_RPBE": [0.5, 0.4, 0.4]}}}, "in_rev-vdW-DF2": {"apart": {"BH2*": "B to 5 Rh; H to 2 Rh (×2)", "BH*": "B to 5 Rh; H to 1 Rh", "H*": "H to 2 Rh"}, "along_the_path": {"before": {"eV_against_the_top_on_the_structures_mesh": -0.07, "parting_B1–H3_Å": 1.39, "bonded": "B to 5 Rh; H to 1 Rh (×2)"}, "top": {"eV_against_the_top_on_the_structures_mesh": 0.0, "parting_B1–H3_Å": 1.83, "bonded": "B to 5 Rh; H to 1 Rh (×2)"}, "after": {"eV_against_the_top_on_the_structures_mesh": -0.3, "parting_B1–H3_Å": 3.67, "bonded": "B to 5 Rh; H to 1 Rh; H to 2 Rh"}}, "at_the_top": {"bonds_to_the_slab_Å": {"B1–Rh(s)": [2.04, 2.06, 2.1, 2.1, 2.49], "H2–Rh(s)": [1.74], "H3–Rh(s)": [1.61]}, "own_bonds_Å": {"B1–H2": 1.39}, "bader_charge_e": 0.11, "bader_charges_e": {"B1": 0.41, "H2": -0.24, "H3": -0.06}, "work_function_eV": {"clean": 5.37, "with_it": 5.37}, "d_band_centre_of_the_bonded_atoms_when_clean_eV": -1.82, "largest_move_of_a_slab_atom_Å": 0.15, "wavenumbers_cm-1": "436i 211 221 316 468 559 928 1627 1871", "structure_Å": "B1 0.00 0.00 0.68; H2 0.73 0.75 1.60; H3 -1.08 -1.09 1.68; Rh(s) 0.00 0.00 -1.81; Rh(s) -1.39 -1.39 0.14; Rh(s) -1.42 1.41 0.06; Rh(s) 1.41 -1.42 0.06; Rh(s) 1.40 1.40 0.13"}}, "run_times": ["a search for a fragment's poses with the learned potential PET-MAD (83 atoms): 308 s on 16 vCPUs (AMD EPYC).", "a search for a step's saddles with the learned potential PET-MAD (83 atoms): 780 s on 16 vCPUs (Intel Xeon).", "rev-vdW-DF2 search for a saddle and its ends in our DFT code, with the learned potential PET-MAD choosing the steps (83 atoms): 568 s on 16 vCPUs (Intel Xeon).", "rev-vdW-DF2 relaxation of a slab in our DFT code (80 atoms): 67 s on 16 vCPUs (Intel Xeon).", "rev-vdW-DF2 single point on a slab in our DFT code, with a search for lower electronic states, 3 runs (80 to 83 atoms): 26 to 652 s each on 16 vCPUs (AMD EPYC, Intel Xeon).", "r²SCAN+rVV10 single point on a slab in our DFT code, with a search for lower electronic states, 2 runs (80 to 83 atoms): 185 to 309 s each on 16 vCPUs (AMD EPYC, Intel Xeon).", "optB88-vdW single point on a slab in our DFT code, with a search for lower electronic states, 2 runs (80 to 83 atoms): 52 to 98 s each on 16 vCPUs (AMD EPYC, Intel Xeon).", "RPBE single point on a slab in our DFT code, with a search for lower electronic states, 2 runs (80 to 83 atoms): 41 to 79 s each on 16 vCPUs (Intel Xeon).", "searches for saddles and their ends with a learned potential, and not DFT (83 atoms): 17 s on one shared H100.", "rev-vdW-DF2 force constants of an adsorbate by finite differences in our DFT code (83 atoms): 299 s on 16 vCPUs (AMD EPYC)."]}